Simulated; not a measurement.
{"material": "amorphous Zr₀.₆Si₀.₄O₁.₂₂N₀.₅₂ on 4H-SiC", "family": "amorphous insulators on GaN and silicon carbide", "design": {"channel": "4H-SiC", "host": "Zr", "guest": "Si", "share": 0.4, "nitrogen": 0.3}, "what": "one periodic stack of amorphous Zr₀.₆Si₀.₄O₁.₂₂N₀.₅₂ and 4H-SiC(0001), with two interfaces", "formula": "Zr24C120H24N24O56Si136", "method": "Quenched from the melt with the learned potential PET-MAD, and partly relaxed in r²SCAN with the channel's inner planes held. The barriers use this stack's line-up, HSE06 edges for the channel, and dielectric-dependent PBE0 edges for the vibrating glass. The channel is two mirrored halves, whose backs are capped with hydrogen and face each other across a gap.", "check_against_measurements": {"summary": "Barriers for holes were compared with 18 photoemission values from three groups, mostly of simple oxides on GaN. A change of insulator within one group's values was 0.63 eV off, against 1.03 eV for predicting no change, but among the metal oxides alone it was hardly better than predicting no change. Barriers for electrons failed the same check (1.6 eV off, no better than no change), and oxynitrides, the interface's own dipole and the other properties are unchecked.", "properties": {"barrier for holes": {"bar": "missed, with an error in a change of 0.63 eV, where 0.5 was allowed and predicting no change gives 1.03", "least_change_taken_as_resolved": "0.65 eV"}}, "failed": {"barrier for electrons": "an error in a change of 1.63 eV, against a bar of 0.50 and 1.60 for predicting no change"}}, "known_limit": "Against 12 measured cases on GaN and SiC, ten of this method's conduction edges were within about 0.8 eV, as often high as low. MgO's was about 3 eV too low, and that of an oxide of Al and Ti 1.5 eV too high. So a change in the barrier for electrons between insulators was no better than predicting none.", "caveats": ["By our own rule, a cell is partly crystallised if its cations' strongest Bragg peak is over half a perfect crystal's. Glassy ones have 0.15 to 0.4 of it, and some lie between.", "The hybrid's gaps of these glasses can miss those of real films by about 2 eV either way. Silica's is 9.9 eV against a measured 8.9 (Afanas'ev and Stesmans, 2000), and MgO's barriers on GaN are 2.3 eV for holes and 0.1 for electrons, against a measured 1.2 and 2.8 (Supardan and colleagues, 2019)."], "quench_ps": 13.8, "partly_crystallised": false, "strongest_bragg_peak_of_the_cations": 0.186, "barriers_ev": {"electrons": 0.585, "holes": 1.217}, "r2scan_gap_at_one_k_point_ev": 1.808, "largest_force_left_ev_angstrom": 0.046, "structure_from_learned_potential": {"lattice_angstrom": [[9.228, 5.328, 0.0], [-9.228, 5.328, 0.0], [0.0, 0.0, 45.653]], "sites_fractional": [["Si", 0.994, 0.4997, 0.6015], ["Si", 0.1589, 0.8312, 0.6007], ["Si", 0.9934, 0.006, 0.5969], ["Si", 0.1654, 0.3334, 0.6017], ["Si", 0.3294, 0.6698, 0.6011], ["Si", 0.3288, 0.166, 0.5997], ["Si", 0.4979, 0.509, 0.6045], ["Si", 0.6669, 0.8414, 0.5997], ["Si", 0.4955, 0.0019, 0.5987], ["Si", 0.6607, 0.3341, 0.5987], ["Si", 0.8272, 0.6652, 0.6027], ["Si", 0.8282, 0.172, 0.5977], ["C", 0.1615, 0.6664, 0.5873], ["C", 0.3264, 0.9973, 0.586], ["C", 0.1646, 0.1685, 0.5858], ["C", 0.3309, 0.5024, 0.5883], ["C", 0.4976, 0.835, 0.5867], ["C", 0.4949, 0.3385, 0.5872], ["C", 0.6655, 0.6709, 0.5882], ["C", 0.8279, 0.0042, 0.5841], ["C", 0.6618, 0.1685, 0.5847], ["C", 0.8297, 0.5025, 0.5869], ["C", 0.9929, 0.8338, 0.5876], ["C", 0.9999, 0.3366, 0.5871], ["Si", 0.1658, 0.6663, 0.5456], ["Si", 0.3318, 0.9992, 0.5449], ["Si", 0.167, 0.1676, 0.5448], ["Si", 0.3333, 0.5001, 0.5462], ["Si", 0.4997, 0.8334, 0.5452], ["Si", 0.4989, 0.3351, 0.5457], ["Si", 0.6665, 0.6668, 0.546], ["Si", 0.832, 0.0004, 0.5438], ["Si", 0.6658, 0.1669, 0.5442], ["Si", 0.8328, 0.501, 0.5454], ["Si", 0.9983, 0.8326, 0.5454], ["Si", 0.0007, 0.3345, 0.5454], ["C", 0.1667, 0.5, 0.5314], ["C", 0.3333, 0.8333, 0.5314], ["C", 0.1667, 1.0, 0.5314], ["C", 0.3333, 0.3333, 0.5314], ["C", 0.5, 0.6667, 0.5314], ["C", 0.5, 0.1667, 0.5314], ["C", 0.6667, 0.5, 0.5314], ["C", 0.8333, 0.8333, 0.5314], ["C", 0.6667, 1.0, 0.5314], ["C", 0.8333, 0.3333, 0.5314], ["C", 0.0, 0.6667, 0.5314], ["C", 0.0, 0.1667, 0.5314], ["Si", 0.1667, 0.5, 0.49], ["Si", 0.3333, 0.8333, 0.49], ["Si", 0.1667, 1.0, 0.49], ["Si", 0.3333, 0.3333, 0.49], ["Si", 0.5, 0.6667, 0.49], ["Si", 0.5, 0.1667, 0.49], ["Si", 0.6667, 0.5, 0.49], ["Si", 0.8333, 0.8333, 0.49], ["Si", 0.6667, 1.0, 0.49], ["Si", 0.8333, 0.3333, 0.49], ["Si", 0.0, 0.6667, 0.49], ["Si", 0.0, 0.1667, 0.49], ["C", 0.1667, 0.6667, 0.4761], ["C", 0.3333, 0.0, 0.4761], ["C", 0.1667, 0.1667, 0.4761], ["C", 0.3333, 0.5, 0.4761], ["C", 0.5, 0.8333, 0.4761], ["C", 0.5, 0.3333, 0.4761], ["C", 0.6667, 0.6667, 0.4761], ["C", 0.8333, 0.0, 0.4761], ["C", 0.6667, 0.1667, 0.4761], ["C", 0.8333, 0.5, 0.4761], ["C", 0.0, 0.8333, 0.4761], ["C", 0.0, 0.3333, 0.4761], ["Si", 0.1667, 0.6667, 0.4348], ["Si", 0.3333, 0.0, 0.4348], ["Si", 0.1667, 0.1667, 0.4348], ["Si", 0.3333, 0.5, 0.4348], ["Si", 0.5, 0.8333, 0.4348], ["Si", 0.5, 0.3333, 0.4348], ["Si", 0.6667, 0.6667, 0.4348], ["Si", 0.8333, 0.0, 0.4348], ["Si", 0.6667, 0.1667, 0.4348], ["Si", 0.8333, 0.5, 0.4348], ["Si", 0.0, 0.8333, 0.4348], ["Si", 0.0, 0.3333, 0.4348], ["C", 1.0, 0.5, 0.4211], ["C", 0.1667, 0.8333, 0.4211], ["C", 0.0, 0.0, 0.4211], ["C", 0.1667, 0.3333, 0.4211], ["C", 0.3333, 0.6667, 0.4211], ["C", 0.3333, 0.1667, 0.4211], ["C", 0.5, 0.5, 0.4211], ["C", 0.6667, 0.8333, 0.4211], ["C", 0.5, 1.0, 0.4211], ["C", 0.6667, 0.3333, 0.4211], ["C", 0.8333, 0.6667, 0.4211], ["C", 0.8333, 0.1667, 0.4211], ["Si", 1.0, 0.5, 0.3797], ["Si", 0.1667, 0.8333, 0.3797], ["Si", 0.0, 0.0, 0.3797], ["Si", 0.1667, 0.3333, 0.3797], ["Si", 0.3333, 0.6667, 0.3797], ["Si", 0.3333, 0.1667, 0.3797], ["Si", 0.5, 0.5, 0.3797], ["Si", 0.6667, 0.8333, 0.3797], ["Si", 0.5, 1.0, 0.3797], ["Si", 0.6667, 0.3333, 0.3797], ["Si", 0.8333, 0.6667, 0.3797], ["Si", 0.8333, 0.1667, 0.3797], ["C", 0.1667, 0.6667, 0.3658], ["C", 0.3333, 0.0, 0.3658], ["C", 0.1667, 0.1667, 0.3658], ["C", 0.3333, 0.5, 0.3658], ["C", 0.5, 0.8333, 0.3658], ["C", 0.5, 0.3333, 0.3658], ["C", 0.6667, 0.6667, 0.3658], ["C", 0.8333, 0.0, 0.3658], ["C", 0.6667, 0.1667, 0.3658], ["C", 0.8333, 0.5, 0.3658], ["C", 0.0, 0.8333, 0.3658], ["C", 0.0, 0.3333, 0.3658], ["H", 0.1667, 0.6667, 0.3424], ["H", 0.3333, 0.0, 0.3424], ["H", 0.1667, 0.1667, 0.3424], ["H", 0.3333, 0.5, 0.3424], ["H", 0.5, 0.8333, 0.3424], ["H", 0.5, 0.3333, 0.3424], ["H", 0.6667, 0.6667, 0.3424], ["H", 0.8333, 0.0, 0.3424], ["H", 0.6667, 0.1667, 0.3424], ["H", 0.8333, 0.5, 0.3424], ["H", 0.0, 0.8333, 0.3424], ["H", 0.0, 0.3333, 0.3424], ["Si", 0.008, 0.5033, 0.0013], ["Si", 0.1709, 0.8373, 0.008], ["Si", 0.008, 0.0064, 0.0001], ["Si", 0.1726, 0.3366, 0.9983], ["Si", 0.3441, 0.6743, 0.9997], ["Si", 0.3395, 0.1736, 0.9971], ["Si", 0.5074, 0.5017, 0.9982], ["Si", 0.6744, 0.8361, 0.999], ["Si", 0.5058, 0.0049, 0.9973], ["Si", 0.6695, 0.3315, 0.0018], ["Si", 0.8361, 0.6632, 0.9992], ["Si", 0.8378, 0.1682, 0.9996], ["C", 0.1736, 0.6707, 0.0144], ["C", 0.3385, 0.0053, 0.0122], ["C", 0.1734, 0.1709, 0.0132], ["C", 0.3391, 0.5043, 0.0127], ["C", 0.5075, 0.8393, 0.0131], ["C", 0.5031, 0.3343, 0.0142], ["C", 0.6715, 0.6679, 0.0133], ["C", 0.8394, 0.0027, 0.0137], ["C", 0.6699, 0.165, 0.0139], ["C", 0.8399, 0.5008, 0.014], ["C", 0.0021, 0.8345, 0.0138], ["C", 0.0056, 0.3359, 0.0134], ["Si", 0.1678, 0.6666, 0.0563], ["Si", 0.3354, 0.0025, 0.0553], ["Si", 0.1683, 0.1683, 0.0546], ["Si", 0.3349, 0.5007, 0.0543], ["Si", 0.5021, 0.8345, 0.0546], ["Si", 0.4997, 0.3337, 0.0549], ["Si", 0.6667, 0.6663, 0.0546], ["Si", 0.8341, 0.0006, 0.0549], ["Si", 0.6671, 0.1655, 0.055], ["Si", 0.8339, 0.4998, 0.0553], ["Si", 0.9992, 0.8335, 0.0559], ["Si", 0.0008, 0.3332, 0.0549], ["C", 0.1667, 0.5, 0.0688], ["C", 0.3333, 0.8333, 0.0688], ["C", 0.1667, 1.0, 0.0688], ["C", 0.3333, 0.3333, 0.0688], ["C", 0.5, 0.6667, 0.0688], ["C", 0.5, 0.1667, 0.0688], ["C", 0.6667, 0.5, 0.0688], ["C", 0.8333, 0.8333, 0.0688], ["C", 0.6667, 1.0, 0.0688], ["C", 0.8333, 0.3333, 0.0688], ["C", 0.0, 0.6667, 0.0688], ["C", 0.0, 0.1667, 0.0688], ["Si", 0.1667, 0.5, 0.1103], ["Si", 0.3333, 0.8333, 0.1103], ["Si", 0.1667, 1.0, 0.1103], ["Si", 0.3333, 0.3333, 0.1103], ["Si", 0.5, 0.6667, 0.1103], ["Si", 0.5, 0.1667, 0.1103], ["Si", 0.6667, 0.5, 0.1103], ["Si", 0.8333, 0.8333, 0.1103], ["Si", 0.6667, 1.0, 0.1103], ["Si", 0.8333, 0.3333, 0.1103], ["Si", 0.0, 0.6667, 0.1103], ["Si", 0.0, 0.1667, 0.1103], ["C", 0.1667, 0.6667, 0.1241], ["C", 0.3333, 0.0, 0.1241], ["C", 0.1667, 0.1667, 0.1241], ["C", 0.3333, 0.5, 0.1241], ["C", 0.5, 0.8333, 0.1241], ["C", 0.5, 0.3333, 0.1241], ["C", 0.6667, 0.6667, 0.1241], ["C", 0.8333, 0.0, 0.1241], ["C", 0.6667, 0.1667, 0.1241], ["C", 0.8333, 0.5, 0.1241], ["C", 0.0, 0.8333, 0.1241], ["C", 0.0, 0.3333, 0.1241], ["Si", 0.1667, 0.6667, 0.1655], ["Si", 0.3333, 0.0, 0.1655], ["Si", 0.1667, 0.1667, 0.1655], ["Si", 0.3333, 0.5, 0.1655], ["Si", 0.5, 0.8333, 0.1655], ["Si", 0.5, 0.3333, 0.1655], ["Si", 0.6667, 0.6667, 0.1655], ["Si", 0.8333, 0.0, 0.1655], ["Si", 0.6667, 0.1667, 0.1655], ["Si", 0.8333, 0.5, 0.1655], ["Si", 0.0, 0.8333, 0.1655], ["Si", 0.0, 0.3333, 0.1655], ["C", 1.0, 0.5, 0.1791], ["C", 0.1667, 0.8333, 0.1791], ["C", 0.0, 0.0, 0.1791], ["C", 0.1667, 0.3333, 0.1791], ["C", 0.3333, 0.6667, 0.1791], ["C", 0.3333, 0.1667, 0.1791], ["C", 0.5, 0.5, 0.1791], ["C", 0.6667, 0.8333, 0.1791], ["C", 0.5, 1.0, 0.1791], ["C", 0.6667, 0.3333, 0.1791], ["C", 0.8333, 0.6667, 0.1791], ["C", 0.8333, 0.1667, 0.1791], ["Si", 1.0, 0.5, 0.2206], ["Si", 0.1667, 0.8333, 0.2206], ["Si", 0.0, 0.0, 0.2206], ["Si", 0.1667, 0.3333, 0.2206], ["Si", 0.3333, 0.6667, 0.2206], ["Si", 0.3333, 0.1667, 0.2206], ["Si", 0.5, 0.5, 0.2206], ["Si", 0.6667, 0.8333, 0.2206], ["Si", 0.5, 1.0, 0.2206], ["Si", 0.6667, 0.3333, 0.2206], ["Si", 0.8333, 0.6667, 0.2206], ["Si", 0.8333, 0.1667, 0.2206], ["C", 0.1667, 0.6667, 0.2344], ["C", 0.3333, 0.0, 0.2344], ["C", 0.1667, 0.1667, 0.2344], ["C", 0.3333, 0.5, 0.2344], ["C", 0.5, 0.8333, 0.2344], ["C", 0.5, 0.3333, 0.2344], ["C", 0.6667, 0.6667, 0.2344], ["C", 0.8333, 0.0, 0.2344], ["C", 0.6667, 0.1667, 0.2344], ["C", 0.8333, 0.5, 0.2344], ["C", 0.0, 0.8333, 0.2344], ["C", 0.0, 0.3333, 0.2344], ["H", 0.1667, 0.6667, 0.2579], ["H", 0.3333, 0.0, 0.2579], ["H", 0.1667, 0.1667, 0.2579], ["H", 0.3333, 0.5, 0.2579], ["H", 0.5, 0.8333, 0.2579], ["H", 0.5, 0.3333, 0.2579], ["H", 0.6667, 0.6667, 0.2579], ["H", 0.8333, 0.0, 0.2579], ["H", 0.6667, 0.1667, 0.2579], ["H", 0.8333, 0.5, 0.2579], ["H", 0.0, 0.8333, 0.2579], ["H", 0.0, 0.3333, 0.2579], ["O", 0.5305, 0.1665, 0.6822], ["O", 0.4723, 0.2379, 0.7356], ["O", 0.2067, 0.4073, 0.8548], ["Zr", 0.4581, 0.7007, 0.6704], ["N", 0.9571, 0.2566, 0.8923], ["N", 0.4983, 0.2869, 0.7964], ["Zr", 0.8551, 0.8767, 0.7043], ["Si", 0.3377, 0.3425, 0.9483], ["N", 0.9919, 0.6962, 0.6942], ["Zr", 0.1793, 0.1679, 0.6635], ["Zr", 0.8068, 0.4279, 0.6657], ["N", 0.8356, 0.6571, 0.9621], ["Si", 0.1453, 0.6436, 0.8925], ["Si", 0.481, 0.3578, 0.7107], ["N", 0.3412, 0.6956, 0.9621], ["O", 0.4763, 0.6751, 0.8327], ["O", 0.6817, 0.1622, 0.7296], ["Si", 0.7011, 0.7509, 0.8881], ["Zr", 0.2723, 0.5509, 0.8122], ["Zr", 0.8085, 0.3395, 0.8842], ["N", 0.3324, 0.1534, 0.6374], ["O", 0.3468, 0.1247, 0.8503], ["O", 0.7328, 0.6387, 0.9068], ["Si", 0.1859, 0.6287, 0.9443], ["O", 0.1114, 0.2977, 0.7193], ["Zr", 0.0273, 0.8758, 0.7743], ["O", 0.3493, 0.3734, 0.9123], ["N", 0.6918, 0.1901, 0.8074], ["O", 0.6908, 0.8784, 0.636], ["O", 0.244, 0.0401, 0.9017], ["O", 0.0443, 0.9404, 0.7292], ["Zr", 0.522, 0.8565, 0.9382], ["O", 0.4306, 0.9044, 0.82], ["Si", 0.1161, 0.8424, 0.7159], ["O", 0.7487, 0.7266, 0.8546], ["O", 0.9748, 0.0285, 0.6322], ["O", 0.594, 0.2846, 0.9064], ["O", 0.4232, 0.4365, 0.7351], ["O", 0.9921, 0.5691, 0.8752], ["O", 0.1088, 0.7609, 0.7475], ["O", 0.6527, 0.1355, 0.8619], ["O", 0.4923, 0.0185, 0.6342], ["O", 0.4541, 0.9848, 0.7619], ["O", 0.8512, 0.178, 0.964], ["O", 0.2738, 0.9367, 0.7037], ["Zr", 0.4862, 0.015, 0.7125], ["Zr", 0.9334, 0.5486, 0.7329], ["Si", 0.7722, 0.5883, 0.7786], ["N", 0.8866, 0.1796, 0.7671], ["O", 0.0821, 0.5368, 0.8139], ["N", 0.5038, 0.483, 0.9606], ["Zr", 0.9131, 0.6748, 0.8483], ["O", 0.9709, 0.4876, 0.637], ["Si", 0.6549, 0.5847, 0.664], ["O", 0.3261, 0.6024, 0.7027], ["N", 0.4977, 0.0099, 0.9598], ["O", 0.4734, 0.9497, 0.9022], ["O", 0.1694, 0.3141, 0.6373], ["O", 0.8629, 0.4109, 0.9236], ["O", 0.3365, 0.2732, 0.6904], ["N", 0.9317, 0.2363, 0.8338], ["Si", 0.4932, 0.1617, 0.6483], ["Zr", 0.6844, 0.4738, 0.9383], ["O", 0.8226, 0.1637, 0.6339], ["O", 0.6705, 0.3293, 0.9668], ["Zr", 0.6766, 0.7617, 0.8148], ["O", 0.1562, 0.7387, 0.9225], ["N", 0.1803, 0.5278, 0.9138], ["O", 0.0088, 0.9949, 0.9646], ["O", 0.8343, 0.6849, 0.7481], ["Si", 0.4544, 0.8732, 0.7861], ["O", 0.6983, 0.9493, 0.8397], ["Zr", 0.6121, 0.2223, 0.7682], ["O", 0.2765, 0.7053, 0.8688], ["Zr", 0.9942, 0.317, 0.9352], ["N", 0.5156, 0.5477, 0.6416], ["N", 0.2487, 0.4004, 0.7834], ["O", 0.89, 0.3845, 0.7019], ["Zr", 0.4899, 0.8717, 0.8622], ["N", 0.1806, 0.3364, 0.9605], ["O", 0.1302, 0.8093, 0.6365], ["Si", 0.7924, 0.0014, 0.7696], ["N", 0.6419, 0.4619, 0.6905], ["O", 0.627, 0.5914, 0.7887], ["O", 0.3528, 0.7029, 0.7776], ["O", 0.6252, 0.8971, 0.7836], ["N", 0.8815, 0.0616, 0.6836], ["Zr", 0.3401, 0.5224, 0.8887], ["N", 0.6829, 0.8433, 0.9613], ["Zr", 0.4279, 0.1055, 0.9258], ["Zr", 0.3382, 0.2739, 0.7718], ["O", 0.0789, 0.8722, 0.8575], ["O", 0.864, 0.9217, 0.7884], ["O", 0.0356, 0.9297, 0.6732], ["O", 0.1885, 0.0661, 0.7812], ["O", 0.0501, 0.4739, 0.7522], ["Zr", 0.9313, 0.3572, 0.7935], ["N", 0.7913, 0.4414, 0.7694], ["O", 0.6709, 0.7225, 0.6843], ["O", 0.3367, 0.6856, 0.6364], ["O", 0.8197, 0.9054, 0.9014], ["N", 0.8992, 0.6981, 0.805], ["Zr", 0.2461, 0.4815, 0.7387], ["N", 0.8283, 0.655, 0.6437], ["O", 0.7808, 0.9522, 0.7355], ["N", 0.3437, 0.1871, 0.9591], ["O", 0.1016, 0.1296, 0.8634], ["N", 0.6465, 0.3135, 0.6357], ["N", 0.5317, 0.7272, 0.8915], ["Si", 0.0466, 0.2484, 0.8616], ["Zr", 0.894, 0.203, 0.7202], ["Si", 0.0027, 0.771, 0.6602], ["O", 0.5329, 0.8907, 0.6902], ["Si", 0.1927, 0.043, 0.8684], ["O", 0.0456, 0.5207, 0.9651], ["Zr", 0.8531, 0.8396, 0.9414], ["Si", 0.752, 0.1222, 0.8344], ["O", 0.7357, 0.4339, 0.8509], ["Zr", 0.5504, 0.2447, 0.8356], ["Si", 0.8341, 0.0308, 0.6484]]}, "structure_after_r2scan": {"lattice_angstrom": [[9.228, 5.328, 0.0], [-9.228, 5.328, 0.0], [0.0, 0.0, 45.653]], "sites_fractional": [["Si", 0.9948, 0.4967, 0.6009], ["Si", 0.159, 0.8283, 0.6006], ["Si", 0.9933, 0.0029, 0.5973], ["Si", 0.1651, 0.3304, 0.6019], ["Si", 0.3292, 0.6668, 0.6009], ["Si", 0.3278, 0.1624, 0.6], ["Si", 0.4977, 0.5049, 0.6042], ["Si", 0.6665, 0.8383, 0.5996], ["Si", 0.4948, 0.9987, 0.5986], ["Si", 0.6596, 0.3298, 0.5988], ["Si", 0.8272, 0.6617, 0.6026], ["Si", 0.8279, 0.1686, 0.5978], ["C", 0.1618, 0.6642, 0.587], ["C", 0.3259, 0.9946, 0.5859], ["C", 0.164, 0.1657, 0.586], ["C", 0.3305, 0.4996, 0.5883], ["C", 0.4974, 0.8325, 0.5867], ["C", 0.4943, 0.3352, 0.5871], ["C", 0.6653, 0.6682, 0.5882], ["C", 0.8282, 0.0016, 0.5843], ["C", 0.6619, 0.1654, 0.5848], ["C", 0.8292, 0.4991, 0.5869], ["C", 0.9932, 0.8317, 0.5878], ["C", 0.9994, 0.3333, 0.5871], ["Si", 0.1659, 0.666, 0.5455], ["Si", 0.3316, 0.9986, 0.545], ["Si", 0.167, 0.167, 0.5449], ["Si", 0.333, 0.4994, 0.5462], ["Si", 0.4996, 0.833, 0.5452], ["Si", 0.4986, 0.3343, 0.5457], ["Si", 0.6666, 0.6664, 0.5459], ["Si", 0.832, 0.0, 0.544], ["Si", 0.6659, 0.1663, 0.5443], ["Si", 0.8325, 0.5002, 0.5454], ["Si", 0.9983, 0.8323, 0.5455], ["Si", 0.0007, 0.3338, 0.5454], ["C", 0.1667, 0.5, 0.5314], ["C", 0.3333, 0.8333, 0.5314], ["C", 0.1667, 1.0, 0.5314], ["C", 0.3333, 0.3333, 0.5314], ["C", 0.5, 0.6667, 0.5314], ["C", 0.5, 0.1667, 0.5314], ["C", 0.6667, 0.5, 0.5314], ["C", 0.8333, 0.8333, 0.5314], ["C", 0.6667, 1.0, 0.5314], ["C", 0.8333, 0.3333, 0.5314], ["C", 0.0, 0.6667, 0.5314], ["C", 0.0, 0.1667, 0.5314], ["Si", 0.1667, 0.5, 0.49], ["Si", 0.3333, 0.8333, 0.49], ["Si", 0.1667, 1.0, 0.49], ["Si", 0.3333, 0.3333, 0.49], ["Si", 0.5, 0.6667, 0.49], ["Si", 0.5, 0.1667, 0.49], ["Si", 0.6667, 0.5, 0.49], ["Si", 0.8333, 0.8333, 0.49], ["Si", 0.6667, 1.0, 0.49], ["Si", 0.8333, 0.3333, 0.49], ["Si", 0.0, 0.6667, 0.49], ["Si", 0.0, 0.1667, 0.49], ["C", 0.1667, 0.6667, 0.4761], ["C", 0.3333, 0.0, 0.4761], ["C", 0.1667, 0.1667, 0.4761], ["C", 0.3333, 0.5, 0.4761], ["C", 0.5, 0.8333, 0.4761], ["C", 0.5, 0.3333, 0.4761], ["C", 0.6667, 0.6667, 0.4761], ["C", 0.8333, 0.0, 0.4761], ["C", 0.6667, 0.1667, 0.4761], ["C", 0.8333, 0.5, 0.4761], ["C", 0.0, 0.8333, 0.4761], ["C", 0.0, 0.3333, 0.4761], ["Si", 0.1667, 0.6667, 0.4348], ["Si", 0.3333, 0.0, 0.4348], ["Si", 0.1667, 0.1667, 0.4348], ["Si", 0.3333, 0.5, 0.4348], ["Si", 0.5, 0.8333, 0.4348], ["Si", 0.5, 0.3333, 0.4348], ["Si", 0.6667, 0.6667, 0.4348], ["Si", 0.8333, 0.0, 0.4348], ["Si", 0.6667, 0.1667, 0.4348], ["Si", 0.8333, 0.5, 0.4348], ["Si", 0.0, 0.8333, 0.4348], ["Si", 0.0, 0.3333, 0.4348], ["C", 1.0, 0.5, 0.4211], ["C", 0.1667, 0.8333, 0.4211], ["C", 0.0, 0.0, 0.4211], ["C", 0.1667, 0.3333, 0.4211], ["C", 0.3333, 0.6667, 0.4211], ["C", 0.3333, 0.1667, 0.4211], ["C", 0.5, 0.5, 0.4211], ["C", 0.6667, 0.8333, 0.4211], ["C", 0.5, 1.0, 0.4211], ["C", 0.6667, 0.3333, 0.4211], ["C", 0.8333, 0.6667, 0.4211], ["C", 0.8333, 0.1667, 0.4211], ["Si", 1.0, 0.5, 0.3797], ["Si", 0.1667, 0.8333, 0.3797], ["Si", 0.0, 0.0, 0.3797], ["Si", 0.1667, 0.3333, 0.3797], ["Si", 0.3333, 0.6667, 0.3797], ["Si", 0.3333, 0.1667, 0.3797], ["Si", 0.5, 0.5, 0.3797], ["Si", 0.6667, 0.8333, 0.3797], ["Si", 0.5, 1.0, 0.3797], ["Si", 0.6667, 0.3333, 0.3797], ["Si", 0.8333, 0.6667, 0.3797], ["Si", 0.8333, 0.1667, 0.3797], ["C", 0.1667, 0.6667, 0.3658], ["C", 0.3333, 0.0, 0.3658], ["C", 0.1667, 0.1667, 0.3658], ["C", 0.3333, 0.5, 0.3658], ["C", 0.5, 0.8333, 0.3658], ["C", 0.5, 0.3333, 0.3658], ["C", 0.6667, 0.6667, 0.3658], ["C", 0.8333, 0.0, 0.3658], ["C", 0.6667, 0.1667, 0.3658], ["C", 0.8333, 0.5, 0.3658], ["C", 0.0, 0.8333, 0.3658], ["C", 0.0, 0.3333, 0.3658], ["H", 0.1667, 0.6667, 0.3424], ["H", 0.3333, 0.0, 0.3424], ["H", 0.1667, 0.1667, 0.3424], ["H", 0.3333, 0.5, 0.3424], ["H", 0.5, 0.8333, 0.3424], ["H", 0.5, 0.3333, 0.3424], ["H", 0.6667, 0.6667, 0.3424], ["H", 0.8333, 0.0, 0.3424], ["H", 0.6667, 0.1667, 0.3424], ["H", 0.8333, 0.5, 0.3424], ["H", 0.0, 0.8333, 0.3424], ["H", 0.0, 0.3333, 0.3424], ["Si", 0.0062, 0.5007, 0.0014], ["Si", 0.1696, 0.8354, 0.0076], ["Si", 0.0059, 0.0039, 0.0002], ["Si", 0.1709, 0.334, 0.9986], ["Si", 0.3414, 0.6716, 0.9997], ["Si", 0.3382, 0.1715, 0.9974], ["Si", 0.5054, 0.4998, 0.9985], ["Si", 0.6731, 0.8345, 0.9991], ["Si", 0.5046, 0.003, 0.9976], ["Si", 0.6688, 0.3304, 0.0018], ["Si", 0.8342, 0.6613, 0.9993], ["Si", 0.8365, 0.1666, 0.9998], ["C", 0.1717, 0.6687, 0.0144], ["C", 0.3374, 0.0034, 0.0123], ["C", 0.1718, 0.1685, 0.0134], ["C", 0.3376, 0.5024, 0.0128], ["C", 0.5058, 0.837, 0.013], ["C", 0.5026, 0.3331, 0.0143], ["C", 0.6702, 0.6666, 0.0134], ["C", 0.8381, 0.0012, 0.0138], ["C", 0.6691, 0.1643, 0.0139], ["C", 0.8389, 0.4992, 0.014], ["C", 0.001, 0.8326, 0.0138], ["C", 0.0043, 0.334, 0.0136], ["Si", 0.1674, 0.6664, 0.0562], ["Si", 0.3348, 0.0018, 0.0553], ["Si", 0.1679, 0.1677, 0.0546], ["Si", 0.3347, 0.5004, 0.0544], ["Si", 0.5019, 0.8341, 0.0545], ["Si", 0.4995, 0.3334, 0.0549], ["Si", 0.6664, 0.6659, 0.0546], ["Si", 0.8339, 0.0004, 0.0549], ["Si", 0.6669, 0.1653, 0.0549], ["Si", 0.8338, 0.4995, 0.0552], ["Si", 0.9992, 0.833, 0.0558], ["Si", 0.0004, 0.3328, 0.0549], ["C", 0.1667, 0.5, 0.0688], ["C", 0.3333, 0.8333, 0.0688], ["C", 0.1667, 1.0, 0.0688], ["C", 0.3333, 0.3333, 0.0688], ["C", 0.5, 0.6667, 0.0688], ["C", 0.5, 0.1667, 0.0688], ["C", 0.6667, 0.5, 0.0688], ["C", 0.8333, 0.8333, 0.0688], ["C", 0.6667, 1.0, 0.0688], ["C", 0.8333, 0.3333, 0.0688], ["C", 0.0, 0.6667, 0.0688], ["C", 0.0, 0.1667, 0.0688], ["Si", 0.1667, 0.5, 0.1103], ["Si", 0.3333, 0.8333, 0.1103], ["Si", 0.1667, 1.0, 0.1103], ["Si", 0.3333, 0.3333, 0.1103], ["Si", 0.5, 0.6667, 0.1103], ["Si", 0.5, 0.1667, 0.1103], ["Si", 0.6667, 0.5, 0.1103], ["Si", 0.8333, 0.8333, 0.1103], ["Si", 0.6667, 1.0, 0.1103], ["Si", 0.8333, 0.3333, 0.1103], ["Si", 0.0, 0.6667, 0.1103], ["Si", 0.0, 0.1667, 0.1103], ["C", 0.1667, 0.6667, 0.1241], ["C", 0.3333, 0.0, 0.1241], ["C", 0.1667, 0.1667, 0.1241], ["C", 0.3333, 0.5, 0.1241], ["C", 0.5, 0.8333, 0.1241], ["C", 0.5, 0.3333, 0.1241], ["C", 0.6667, 0.6667, 0.1241], ["C", 0.8333, 0.0, 0.1241], ["C", 0.6667, 0.1667, 0.1241], ["C", 0.8333, 0.5, 0.1241], ["C", 0.0, 0.8333, 0.1241], ["C", 0.0, 0.3333, 0.1241], ["Si", 0.1667, 0.6667, 0.1655], ["Si", 0.3333, 0.0, 0.1655], ["Si", 0.1667, 0.1667, 0.1655], ["Si", 0.3333, 0.5, 0.1655], ["Si", 0.5, 0.8333, 0.1655], ["Si", 0.5, 0.3333, 0.1655], ["Si", 0.6667, 0.6667, 0.1655], ["Si", 0.8333, 0.0, 0.1655], ["Si", 0.6667, 0.1667, 0.1655], ["Si", 0.8333, 0.5, 0.1655], ["Si", 0.0, 0.8333, 0.1655], ["Si", 0.0, 0.3333, 0.1655], ["C", 1.0, 0.5, 0.1791], ["C", 0.1667, 0.8333, 0.1791], ["C", 0.0, 0.0, 0.1791], ["C", 0.1667, 0.3333, 0.1791], ["C", 0.3333, 0.6667, 0.1791], ["C", 0.3333, 0.1667, 0.1791], ["C", 0.5, 0.5, 0.1791], ["C", 0.6667, 0.8333, 0.1791], ["C", 0.5, 1.0, 0.1791], ["C", 0.6667, 0.3333, 0.1791], ["C", 0.8333, 0.6667, 0.1791], ["C", 0.8333, 0.1667, 0.1791], ["Si", 1.0, 0.5, 0.2206], ["Si", 0.1667, 0.8333, 0.2206], ["Si", 0.0, 0.0, 0.2206], ["Si", 0.1667, 0.3333, 0.2206], ["Si", 0.3333, 0.6667, 0.2206], ["Si", 0.3333, 0.1667, 0.2206], ["Si", 0.5, 0.5, 0.2206], ["Si", 0.6667, 0.8333, 0.2206], ["Si", 0.5, 1.0, 0.2206], ["Si", 0.6667, 0.3333, 0.2206], ["Si", 0.8333, 0.6667, 0.2206], ["Si", 0.8333, 0.1667, 0.2206], ["C", 0.1667, 0.6667, 0.2344], ["C", 0.3333, 0.0, 0.2344], ["C", 0.1667, 0.1667, 0.2344], ["C", 0.3333, 0.5, 0.2344], ["C", 0.5, 0.8333, 0.2344], ["C", 0.5, 0.3333, 0.2344], ["C", 0.6667, 0.6667, 0.2344], ["C", 0.8333, 0.0, 0.2344], ["C", 0.6667, 0.1667, 0.2344], ["C", 0.8333, 0.5, 0.2344], ["C", 0.0, 0.8333, 0.2344], ["C", 0.0, 0.3333, 0.2344], ["H", 0.1667, 0.6667, 0.2579], ["H", 0.3333, 0.0, 0.2579], ["H", 0.1667, 0.1667, 0.2579], ["H", 0.3333, 0.5, 0.2579], ["H", 0.5, 0.8333, 0.2579], ["H", 0.5, 0.3333, 0.2579], ["H", 0.6667, 0.6667, 0.2579], ["H", 0.8333, 0.0, 0.2579], ["H", 0.6667, 0.1667, 0.2579], ["H", 0.8333, 0.5, 0.2579], ["H", 0.0, 0.8333, 0.2579], ["H", 0.0, 0.3333, 0.2579], ["O", 0.5261, 0.1539, 0.6823], ["O", 0.4737, 0.2226, 0.7353], ["O", 0.1988, 0.3873, 0.8544], ["Zr", 0.4564, 0.6882, 0.6695], ["N", 0.9514, 0.2437, 0.8924], ["N", 0.4868, 0.2576, 0.7965], ["Zr", 0.8536, 0.8658, 0.7034], ["Si", 0.3352, 0.3388, 0.9483], ["N", 0.9912, 0.6787, 0.6933], ["Zr", 0.1774, 0.1649, 0.6641], ["Zr", 0.8105, 0.4188, 0.6643], ["N", 0.8293, 0.6529, 0.9621], ["Si", 0.1381, 0.6289, 0.8926], ["Si", 0.4849, 0.3449, 0.7103], ["N", 0.3374, 0.6914, 0.9622], ["O", 0.4646, 0.6465, 0.8338], ["O", 0.6801, 0.1422, 0.7307], ["Si", 0.6969, 0.7427, 0.8877], ["Zr", 0.268, 0.5225, 0.8108], ["Zr", 0.8011, 0.3258, 0.885], ["N", 0.3293, 0.1481, 0.6377], ["O", 0.3401, 0.1023, 0.8515], ["O", 0.733, 0.6327, 0.9062], ["Si", 0.1823, 0.6185, 0.9441], ["O", 0.1134, 0.2727, 0.7158], ["Zr", 0.0211, 0.8476, 0.7749], ["O", 0.348, 0.3686, 0.9123], ["N", 0.6855, 0.1682, 0.808], ["O", 0.6894, 0.8733, 0.636], ["O", 0.2366, 0.0279, 0.9034], ["O", 0.0342, 0.9107, 0.7297], ["Zr", 0.5191, 0.851, 0.9385], ["O", 0.4233, 0.8832, 0.8196], ["Si", 0.111, 0.8185, 0.7162], ["O", 0.7437, 0.716, 0.8543], ["O", 0.9745, 0.0249, 0.6327], ["O", 0.5892, 0.2752, 0.9068], ["O", 0.423, 0.4199, 0.7347], ["O", 0.9853, 0.5512, 0.8753], ["O", 0.1017, 0.7304, 0.747], ["O", 0.6467, 0.1183, 0.8625], ["O", 0.4904, 0.014, 0.634], ["O", 0.4492, 0.9633, 0.7618], ["O", 0.8472, 0.1727, 0.9643], ["O", 0.271, 0.9172, 0.7055], ["Zr", 0.4851, 0.0013, 0.712], ["Zr", 0.9245, 0.5248, 0.7328], ["Si", 0.7732, 0.5613, 0.7812], ["N", 0.8902, 0.1535, 0.767], ["O", 0.0777, 0.5056, 0.8121], ["N", 0.5009, 0.4801, 0.9608], ["Zr", 0.9051, 0.6579, 0.8494], ["O", 0.9749, 0.4839, 0.6365], ["Si", 0.6551, 0.5738, 0.664], ["O", 0.3243, 0.5841, 0.7018], ["N", 0.4953, 0.0044, 0.96], ["O", 0.465, 0.9384, 0.9025], ["O", 0.169, 0.3103, 0.6376], ["O", 0.8603, 0.398, 0.9239], ["O", 0.3403, 0.259, 0.6903], ["N", 0.9243, 0.2092, 0.834], ["Si", 0.4893, 0.1554, 0.6485], ["Zr", 0.6775, 0.4705, 0.9388], ["O", 0.8221, 0.1593, 0.6342], ["O", 0.6696, 0.3279, 0.9667], ["Zr", 0.662, 0.7381, 0.815], ["O", 0.1478, 0.7245, 0.9222], ["N", 0.1764, 0.5159, 0.9139], ["O", 0.0046, 0.99, 0.9647], ["O", 0.8296, 0.6556, 0.7504], ["Si", 0.4485, 0.8513, 0.7858], ["O", 0.6854, 0.927, 0.8407], ["Zr", 0.6057, 0.1989, 0.7689], ["O", 0.2695, 0.6893, 0.869], ["Zr", 0.9915, 0.3067, 0.9353], ["N", 0.5162, 0.5398, 0.6416], ["N", 0.2446, 0.375, 0.7815], ["O", 0.8795, 0.3645, 0.7008], ["Zr", 0.4804, 0.8583, 0.8626], ["N", 0.1794, 0.3331, 0.9608], ["O", 0.1303, 0.8033, 0.6364], ["Si", 0.7893, 0.9752, 0.7696], ["N", 0.6445, 0.4533, 0.6907], ["O", 0.6289, 0.564, 0.7923], ["O", 0.3494, 0.6811, 0.7776], ["O", 0.6206, 0.8764, 0.784], ["N", 0.8757, 0.0507, 0.684], ["Zr", 0.3353, 0.5122, 0.8873], ["N", 0.681, 0.8391, 0.9613], ["Zr", 0.4236, 0.0988, 0.9264], ["Zr", 0.3314, 0.2459, 0.7702], ["O", 0.0726, 0.8537, 0.8599], ["O", 0.855, 0.8913, 0.7888], ["O", 0.0346, 0.919, 0.6735], ["O", 0.183, 0.0402, 0.7803], ["O", 0.0356, 0.433, 0.7489], ["Zr", 0.9243, 0.3271, 0.7933], ["N", 0.79, 0.4149, 0.7706], ["O", 0.6698, 0.7112, 0.6841], ["O", 0.3349, 0.6786, 0.6363], ["O", 0.8129, 0.898, 0.9012], ["N", 0.907, 0.6739, 0.806], ["Zr", 0.2428, 0.4558, 0.7364], ["N", 0.828, 0.647, 0.6436], ["O", 0.7734, 0.9257, 0.7357], ["N", 0.3427, 0.1847, 0.9593], ["O", 0.0967, 0.1124, 0.8648], ["N", 0.6435, 0.3078, 0.6359], ["N", 0.5268, 0.7167, 0.8915], ["Si", 0.04, 0.2296, 0.8621], ["Zr", 0.8951, 0.1925, 0.7211], ["Si", 0.0025, 0.761, 0.6601], ["O", 0.5305, 0.8774, 0.6897], ["Si", 0.1863, 0.025, 0.8698], ["O", 0.043, 0.5144, 0.9653], ["Zr", 0.851, 0.8363, 0.941], ["Si", 0.7446, 0.1005, 0.8353], ["O", 0.7261, 0.4165, 0.8513], ["Zr", 0.5438, 0.225, 0.8362], ["Si", 0.8321, 0.0254, 0.6486]]}, "definitions": "The barrier for holes is the channel's valence edge less the insulator's, and that for electrons is the insulator's conduction edge less the channel's. By our own rule, the glass's valence edge passes over one filled level for every 20 anions, which in oxides usually puts it 0.2 to 0.7 eV under the highest, and with nitrogen can put it further. Its conduction edge passes over up to as many empty levels that are spread over fewer than ten atoms.", "run_times": ["r²SCAN and HSE06 on the channel's crystal (8 atoms): 8 s on 16 vCPUs (Intel Xeon).", "melt, quench and vibrations of the glass with PET-MAD, 6 runs (110 atoms): 3,071 to 3,466 s each on 4 vCPUs (AMD EPYC).", "r²SCAN relaxation of the glass in the DFT code, 6 runs (110 atoms): 198 to 617 s each on 16 vCPUs (AMD EPYC, Intel Xeon).", "levels of the glass in the DFT code, once with HSE06 and twice with dielectric-dependent PBE0, 6 runs (110 atoms): 205 to 353 s each on 16 vCPUs (AMD EPYC, Intel Xeon).", "melt and quench of the insulator on the channel with PET-MAD, 10 runs (288 atoms): 1,504 to 2,338 s each on 16 vCPUs (AMD EPYC).", "r²SCAN relaxation of the stack in the DFT code, 10 runs (384 atoms): 191 to 587 s each on 16 vCPUs (AMD EPYC)."]}